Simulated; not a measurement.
{"formula": "LiRuCl2F4", "space_group": "P-42_1m", "property": "effective masses", "method": {"name": "r²SCAN+rVV10 without spin–orbit coupling or phonons, as the bare bands' conductivity masses, averaged over each edge's carriers at 300 K", "program": "The DFT code and BoltzTraP2 26.3.1"}, "notes": ["A carrier's mass is the harmonic mean over directions.", "The distance to the next band is the least at one k-point, among the states within 0.1 eV of the edge.", "The masses are averaged over magnetic domains.", "The moments are held in their order, which a real crystal may have lost at 300 K. Another order, even of nearly the same energy, can halve or double a heavy mass.", "Values are capped at 50 mₑ. A heavier mass is only rough, and the interpolation's noise can make it far too light.", "The remaining notes are on the crystal's structure and ground state.", "Without a U, the gap in r²SCAN+rVV10 of a compound with moments on an open d shell can be several times too narrow.", "r²SCAN+rVV10 can choose the wrong magnetic order, or give one to a crystal that really has none."], "caution": "Some of these results are doubtful; see the notes after them.", "structure": {"cell": {"a": 4.833, "c": 10.116}, "sites": [["Li", "2c", 0, 0.5, 0.0811], ["Ru", "2c", 0, 0.5, 0.7795], ["Cl", "4e", 0.2315, 0.7315, 0.6272], ["F", "4e", 0.1896, 0.6896, 0.9234], ["F", "4e", 0.225, 0.725, 0.2051]], "relaxed_in": "r²SCAN+rVV10", "starting_structure": "a calculated one, made by putting other elements into a structure from the Materials Project or the Crystallography Open Database and relaxing it with the learned potential PET-OMat"}, "values": {"electron_mass_mₑ": 10, "electron_masses_by_direction_mₑ": {"in the ab plane": 7.9, "along c": 27}, "electron_density_of_states_mass_mₑ": 7.5, "effective_density_of_conduction_states_at_300_K_per_cm3": 5.2e+20, "distance_to_the_next_conduction_band_of_its_spin_eV": 0.03, "hole_mass_mₑ": 16, "hole_masses_by_direction_mₑ": {"in the ab plane": 11, "along c": "over 50"}, "hole_density_of_states_mass_mₑ": 9.6, "effective_density_of_valence_states_at_300_K_per_cm3": 7.5e+20, "distance_to_the_next_valence_band_of_its_spin_eV": 0.01}, "ground_state": {"method": "r²SCAN+rVV10", "program": "dft", "energy_above_hull_meV_per_atom": 1, "magnetic_order": "antiferromagnetic"}, "notes_on_the_results": {"notes": ["Holes: 11.1 mₑ in the ab plane and 110 along c, with a harmonic mean of 15.8. Their density-of-states mass, with all bands and valleys, is 9.60 mₑ. At the edge's own wavevector, the next band of its spin lies 0.06 eV lower. Among the states within 0.1 eV of the edge, that vertical distance falls to about 0.01 eV.", "The gap of these bands, 1.25 eV, is well under HSE06's, 2.17, so their edges may be other states than the real ones, or have other shapes.", "The magnetic cell is twice as large as the crystal's primitive cell. That folds the bands, so the next band can be the same one, brought from another wavevector.", "The remaining notes are on the crystal's structure and ground state.", "The ground state leaves out spin–orbit coupling, which is strong on Ru, and can change or remove the moments, and with them the order and any gap."], "on_the_method": {"known_error": "We have no test on magnets or on bands as narrow as its electrons' and holes', whose masses depend strongly on the functional, and whose real carriers often hop as small polarons."}}, "run_times": {"this_property": ["r²SCAN+rVV10 single point with band energies, 6 runs (32 atoms, 90 k-points, spin-polarised): from 50 s (bands at 30 k-points) to 3.3 min (bands at 160 k-points) on 16 vCPUs, summing to 13 min.", "BoltzTraP2, band interpolation and Boltzmann transport (32 atoms, 28 bands, 135 irreducible k-points): 4 s on 4 vCPUs (AMD EPYC).", "Together these used 3.5 vCPU-hours."]}}